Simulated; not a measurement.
{"formula": "C24H28N2", "space_group": "P-1", "property": "effective masses", "method": {"name": "r²SCAN+rVV10 without spin–orbit coupling or phonons, as the bare bands' conductivity masses, averaged over each edge's carriers at 300 K", "program": "The DFT code and BoltzTraP2 26.3.1"}, "notes": ["A carrier's mass is the harmonic mean over directions.", "The distance to the next band is the least at one k-point, among the states within 0.1 eV of the edge.", "Coordinates of k are in the reciprocal axes of the conventional cell."], "caution": "Some of these results are doubtful; see the notes after them.", "values": {"electron_mass_mₑ": 1.5, "electron_masses_by_direction_mₑ": {"at 11° from [101]": 0.64, "at 19° from a": 3.6, "at 8° from the normal to the ac plane": 9.0}, "electron_density_of_states_mass_mₑ": 2.4, "effective_density_of_conduction_states_at_300_K_per_cm3": 9.3e+19, "conduction_bottom_at": "zone-boundary point k = (0.5, −0.5, 0)", "distance_to_the_next_conduction_band_eV": 1.44, "hole_mass_mₑ": 3.4, "hole_masses_by_direction_mₑ": {"at 18° from [011]": 1.6, "at 16° from b": 4.3, "at 8° from the normal to the bc plane": 30}, "hole_density_of_states_mass_mₑ": 5.2, "effective_density_of_valence_states_at_300_K_per_cm3": 2.9e+20, "valence_top_at": "zone-boundary point k = (0.5, 0, −0.5)", "distance_to_the_next_valence_band_eV": 0.4}, "structure": {"cell": {"a": 7.169, "b": 7.777, "c": 9.032, "alpha": 105.38, "beta": 106.1, "gamma": 99.9}, "sites": [["C", "2i", 0.011, 0.3017, 0.2163], ["C", "2i", 0.1107, 0.5093, 0.2865], ["C", "2i", 0.171, 0.1951, 0.2285], ["C", "2i", 0.2148, 0.1244, 0.6506], ["C", "2i", 0.2536, 0.1706, 0.815], ["C", "2i", 0.2601, 0.5644, 0.2043], ["C", "2i", 0.2959, 0.9892, 0.5712], ["C", "2i", 0.3789, 0.0885, 0.9106], ["C", "2i", 0.4067, 0.1276, 0.078], ["C", "2i", 0.4201, 0.9093, 0.6591], ["C", "2i", 0.4109, 0.4479, 0.2115], ["C", "2i", 0.4701, 0.9577, 0.8313], ["H", "2i", -0.0031, 0.5868, 0.2742], ["H", "2i", 0.084, 0.7368, 0.9119], ["H", "2i", 0.0861, 0.7376, 0.7172], ["H", "2i", 0.1026, 0.0462, 0.1715], ["H", "2i", 0.1179, 0.1876, 0.5794], ["H", "2i", 0.1864, 0.2685, 0.8769], ["H", "2i", 0.1904, 0.5464, 0.4181], ["H", "2i", 0.2492, 0.2218, 0.3596], ["H", "2i", 0.1784, 0.5429, 0.0759], ["H", "2i", 0.258, 0.9478, 0.4398], ["H", "2i", 0.3413, 0.7109, 0.2615], ["H", "2i", 0.4786, 0.8044, 0.5963], ["H", "2i", 0.4938, 0.5243, 0.8597], ["H", "2i", 0.5125, 0.4871, 0.3396], ["N", "2i", 0.3068, 0.252, 0.1467]], "relaxed_in": "r²SCAN+rVV10", "starting_structure": "a measured one from the Crystallography Open Database"}, "ground_state": {"method": "r²SCAN+rVV10", "program": "dft", "energy_above_hull_meV_per_atom": 133, "magnetic_order": "none"}, "notes_on_the_results": {"notes": ["The remaining notes are on the crystal's structure and ground state.", "Its volume ends 5% smaller than in the measured structure from which it began. The calculation leaves out thermal and zero-point expansion.", "In our tests on crystals of molecules, so narrow a gap in r²SCAN+rVV10 was typically 25 to 40% narrower than HSE06's, which may itself be too narrow."], "on_the_method": {"known_error": "We have no test on crystals of molecules or on bands as narrow as its holes', whose masses depend strongly on the functional, and whose real carriers often hop as small polarons."}}, "run_times": {"this_property": ["r²SCAN+rVV10 single point with band energies, 6 runs (54 atoms, 36 k-points): from 8 s (bands at 1 k-point) to 29 s (bands at 320 k-points) on 16 vCPUs (AMD EPYC), summing to 1.9 min.", "BoltzTraP2, band interpolation and Boltzmann transport (54 atoms, 3 bands, 586 irreducible k-points): 5 s on 4 vCPUs (AMD EPYC).", "Together these used 32 vCPU-minutes."]}}